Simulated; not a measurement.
{"formula": "K2WCl6", "space_group": "C2/m", "property": "band gap and magnetic moments under pressure", "method": {"name": "r²SCAN+U+rVV10 (U = 3 eV on W), from cells of slightly less and more volume with the shape and atoms relaxed, at 0 K", "program": "dft", "known_error": "In our tests of r²SCAN on nine mostly stiff crystals without moments, the gap's dE/d ln V was on average 1.0 eV from the measured one and its dE/dP 7 meV per GPa, though a soft crystal's error per GPa can be many times that, and those tests say nothing of a magnet's slopes."}, "notes": ["The slopes leave out spin–orbit coupling, which can change them.", "The remaining notes are on the crystal's structure and ground state.", "The magnetic orders were compared without spin–orbit coupling, which is strong on W, and can change which is lowest.", "r²SCAN+U+rVV10 can choose the wrong magnetic order, or give one to a crystal that really has none.", "With a U, an order of the d orbitals can distort a crystal far more than it really does."], "caution": "Some of these results are doubtful; see the notes after them.", "structure": {"cell": {"a": 11.805, "b": 6.932, "c": 7.177, "beta": 126.92}, "sites": [["K", "4i", 0.2476, 0, 0.7411], ["W", "2a", 0, 0, 0], ["Cl", "4i", 0.2487, 0, 0.299], ["Cl", "8j", 0.029, 0.2426, 0.7924]], "relaxed_in": "r²SCAN+U+rVV10 (U = 3 eV on W)", "starting_structure": "a calculated one from the Materials Project"}, "values": {"gap_slope_with_pressure_meV_per_GPa": null, "gap_slope_with_log_volume_eV": null, "least_direct_gap_slope_with_log_volume_eV": null, "log_moment_slope_with_log_volume": null, "hydrostatic_bulk_modulus_GPa": null}, "ground_state": {"method": "r²SCAN+U+rVV10", "program": "dft", "energy_above_hull_meV_per_atom": 0, "band_gap_eV": 1.6, "band_gap_with_spin_orbit_eV": 1.59, "magnetic_order": "antiferromagnetic"}, "notes_on_the_results": {"notes": ["Under pressure the cell has a strain that costs next to nothing, so no slope is given.", "Its elastic constants didn't settle whether the structure is mechanically stable, and these results are for it with its symmetry kept.", "The remaining notes are on the crystal's structure and ground state.", "The crystal's relaxation began in space group Fm-3m with 9 atoms in the primitive cell, and didn't keep that symmetry.", "The gap in r²SCAN+U+rVV10 may be too narrow, but a U on Mo or W can also open a gap in a crystal that is really a metal."]}, "run_times": {"this_property": ["r²SCAN+U+rVV10 relaxation in a fixed cell, 7 runs (18 atoms, 90 k-points, spin-polarised): from 66 s (5 steps) to 2.8 min (6 steps) on 16 vCPUs (Intel Xeon), summing to 13 min."]}}